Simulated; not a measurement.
{"step": "Mo((CH3)3CN)2(N(CH3)2)2* → Mo((CH3)3CN)2(CH3NCH2)(N(CH3)2)* + H*", "covered_by": "Cl*, 8 in the cell, or 4.8 a nm²", "face": "tetragonal MoSi₂(112)", "about": "Part of a network of reactions for the thermal atomic layer deposition of MoSi2 on itself. The slab was cut from the crystal at rev-vdW-DF2's lattice (a = 3.215, c = 7.867 Å), and is 8.3 Å thick, with its lowest 57% of atoms held and Si outermost. In rev-vdW-DF2 it had the lowest surface energy of 19 endings of 9 low-index faces that aren't polar, each in its smallest cell, at chemical potentials midway between those of the film's equilibria with its two neighbouring solids. In rev-vdW-DF2's tests of this slab with Cl, CO and an adatom, a finer k-mesh than the energies' moved an energy of adsorption by up to 0.02 eV (1.8%), a wider cell (where the site was the same) by 0.03 eV (2.3%), and more held layers by 0.09 eV (7.4%), where the percentages are of those energies' mean size. Its outer atoms shift off their symmetric places, in patterns that lie within 0.02 eV a cell of one another. The film is taken to be this form of the crystal, though it may grow in another, or be amorphous.", "method": "Plane-wave PAW DFT in our DFT code. rev-vdW-DF2 made the structures and vibrations, from starts that learned potentials proposed, and r²SCAN+rVV10, optB88-vdW and RPBE are single points on those structures. optB88-vdW is close kin to rev-vdW-DF2, so their agreement shows little. RPBE has no dispersion, so it binds large fragments too weakly, to the slab and to each other. A star marks what is adsorbed. Energies are electronic, with no zero-point energy unless they say so. PET-MAD ran with D3 dispersion. The slab is Mo32Si80, with its lowest 64 atoms held, in a cell of 1.65 nm² by 27.5 Å, with a dipole correction. Its k-mesh is 2×2 shifted for structures and 2×2 shifted for energies, which are extrapolated from a Gaussian smearing of 0.2 eV. Each energy had a search for lower electronic states. rev-vdW-DF2's also tested for a magnet, and the other methods have spin only where it found one. In a bond or a structure the slab's atoms are marked (s) and the layer's (l), and z is from the slab's highest atom under the layer alone. Atoms count as bonded within 1.22 times the sum of their covalent radii plus 0.1 Å, and hollows of different stacking aren't told apart. Wavenumbers are with the slab held still, so by the reduced mass the stretch of a bond to one of its atoms is too low, by up to about half where that atom is much the lighter. The layer is held still too, so the stretch of a heavy atom's bond to one of its light atoms can be several times too low. The layer's copies are spectators, and whatever the equation names is added to them. Every structure has that same count, which stay whole on the slab but are arranged anew, and its energy is taken against the layer alone, as its own search arranged it, which needn't be the lowest way. What is added can squeeze the spectators into the rest of a small cell, which can cost more than on a wide face at this coverage. Only a metal atom that is added, bare or in a complex, may bond to spectators, and not if one of its ligands is their like. Any other bond to one counts as another species, and so as another step. Whether such a layer would form, or last at a process's temperature, isn't tested here. Each reactant and product is at its lowest found, in a cell of its own with the whole layer. But Mo((CH3)3CN)2(N(CH3)2)2* was sought by landing the free molecule, so a lower form may lie behind a barrier. A path may pass through such a form, and the values still count from the given one.", "the_layer_alone_in_rev-vdW-DF2": {"copies_by_their_bonds": {"Cl to 1 Si": 8}}, "search": "The learned potential PET-MAD began 18 scans and 40 guesses with the bonds half made, tried tops in 64 further arrangements of the spectators, and refined the lowest. A further search put DFT's top on the clean face among the spectators. DFT tried only the lowest few paths, and a lower one may exist. Moves between sites, of the spectators too, are taken to be faster than the step.", "known_errors": ["Against 15 barriers of small molecules on Ru, Rh, Ir and NiAl, derived from measurements (three are those of functionals that match molecular beams, one of them RPBE), the mean absolute error was 0.41 eV (46% of the mean size) in rev-vdW-DF2, 0.50 (55%) in r²SCAN+rVV10, 0.35 (39%) in optB88-vdW and 0.16 (18%) in RPBE. On average rev-vdW-DF2 put the 7 from the gas 0.56 eV (77%) too low, the 5 splittings on the surface 0.29 eV (31%) too low and the 3 recombinations 0.28 eV (22%) too high. In rev-vdW-DF2, 29 differences between them of over 0.2 eV (0.87 on average) were 58% off, and 86% had the right sign. So rev-vdW-DF2 missed our pass mark (0.2 eV and 25%, with differences under 50% off and 85% right in sign). RPBE met it. Trends between faces are barely tested. No measured case had a halogen, a precursor or a large ligand, or was on Mo or a silicide.", "In all 26 whole reactions that were checked against tabulated enthalpies (of metal halides, carbonyls and RuO₄), all four methods put the way from the gaseous precursor to the film too far uphill, by a mean 1.6 to 1.9 eV a molecule (47% to 57% of the mean size). Their spread doesn't show this error, and how it's shared among the steps is unknown.", "That check is of clean faces. Among spectators only two values were checked, water's binding among O on Ru and CO's barrier to burning among O on Rh (with 0.44 of a layer, against the measured 0.5), and the mean absolute error was 0.18 eV (20% of the mean size) in rev-vdW-DF2, 0.33 (37%) in r²SCAN+rVV10, 0.18 (21%) in optB88-vdW and 0.27 (30%) in RPBE. These are too few for a pass.", "A lower arrangement may exist. A fragment that is no step's reactant has seldom had such a start.", "Of 161 random states and tops on covered faces, a search twice as long from another seed found one lower by over 0.1 eV for 29 (18%), by 1.12 eV at most, and only a higher one for 25. It found one for 1 of the 2 that had none.", "In 14 random cases with no spin in the narrower cells, VASP's r²SCAN+rVV10 gave the saddles' heights over their two ends within 0.008 eV of this program's on average (1.0% of their mean size), and 0.04 eV at worst."], "outcome": "The top is a saddle that was converged on DFT's forces, with a negative curvature along its mode. DFT relaxations from its two sides gave the structures before and after it. Those could stop at 0.05 eV/Å, so either may be a shelf and no true minimum.", "top_above_the_reactants_eV": {"covered": {"rev-vdW-DF2": 1.54, "r²SCAN+rVV10": 1.73, "optB88-vdW": 1.51, "RPBE": 3.02, "range": "1.51 eV, 77% of their mean size (0.22 eV without RPBE)"}, "clean": {"rev-vdW-DF2": 1.36, "r²SCAN+rVV10": 1.47, "optB88-vdW": 1.39, "RPBE": 2.11}}, "top_above_the_free_molecule_eV": {"covered": {"rev-vdW-DF2": -0.09, "r²SCAN+rVV10": -0.55, "optB88-vdW": -0.37, "RPBE": 5.65, "range": "6.20 eV, 372% of their mean size (0.46 eV without RPBE)", "signs": "differ, but only by RPBE's"}, "clean": {"rev-vdW-DF2": -1.72, "r²SCAN+rVV10": -1.99, "optB88-vdW": -1.86, "RPBE": 2.05}}, "rise_of_the_top_from_the_clean_face_eV": {"rev-vdW-DF2": 1.63, "r²SCAN+rVV10": 1.44, "optB88-vdW": 1.5, "RPBE": 3.6, "range": "2.16 eV, 106% of their mean size (0.19 eV without RPBE)", "signs": "agree"}, "rates": {"about": "By transition-state theory, at kT/h over the highest in free energy of the top and the two sides, with no tunnelling, diffusion or count of equivalent paths. Where two fragments meet, a constant is per site, and is to be multiplied by both coverages. The adsorbate's atoms vibrate harmonically on a rigid slab, with imaginary modes and those under 50 cm⁻¹ raised to that, which understates the entropy of what is loosely bound. They leave out the layer's own vibrations and the entropy of its arrangements. The products apart have no energy here, so no rise to them is counted.", "°C": [200, 300, 400], "forward": {"rev-vdW-DF2_zero_point_change_to_the_top_eV": -0.11, "rev-vdW-DF2_prefactor_over_the_top_at_300_°C_per_s": "6.8e+10", "log10_rate_constant_per_s": {"rev-vdW-DF2": [-4.4, -1.8, 0.1], "r²SCAN+rVV10": [-6.5, -3.5, -1.4], "optB88-vdW": [-4.0, -1.5, 0.4], "RPBE": [-20.2, -14.8, -11.0], "range": [16.2, 13.3, 11.4], "range_without_RPBE": [2.5, 2.0, 1.8]}}, "from_the_gas": {"about": "Of an ideal gas that is trapped at every collision, and then either leaves or takes this step, on 15 sites a nm². It assumes a free way to where the path begins, which may be a ready hole in the layer, so the real chance may be orders of magnitude lower.", "collisions_per_site_and_s_at_10_Pa": [4500.0, 4100.0, 3700.0], "log10_chance_per_collision_if_the_way_in_is_free": {"rev-vdW-DF2": [-13.0, -13.1, -13.1], "r²SCAN+rVV10": [-8.2, -9.1, -9.6], "optB88-vdW": [-10.2, -10.7, -11.0], "RPBE": [-74.2, -63.6, -56.1], "range": [66.0, 54.5, 46.5], "range_without_RPBE": [4.8, 4.0, 3.5]}}}, "in_rev-vdW-DF2": {"apart": {"Mo((CH3)3CN)2(N(CH3)2)2*": "Mo to 1 Mo; N to 1 Si (×2)"}, "along_the_path": {"before": {"eV_against_the_top_on_the_structures_mesh": -0.85, "parting_C39–H42_Å": 1.1, "bonded": "Mo to 1 Mo and 3 Si; N to 1 Si (×3)"}, "top": {"eV_against_the_top_on_the_structures_mesh": 0.0, "parting_C39–H42_Å": 1.54, "bonded": "Mo to 1 Mo and 3 Si; N to 1 Si (×3); H to 1 Si"}, "after": {"eV_against_the_top_on_the_structures_mesh": -0.15, "parting_C39–H42_Å": 2.25, "bonded": "Mo to 1 Mo and 3 Si; N to 1 Si (×3); H to 1 Si"}}, "at_the_top": {"bonds_to_the_slab_Å": {"Mo1–Mo(s)": [2.52], "Mo1–Si(s)": [2.74, 2.81, 2.83], "N15–Si(s)": [1.81], "N29–Si(s)": [1.78], "N34–Si(s)": [1.87], "H42–Si(s)": [1.67]}, "own_bonds_Å": {"C2–C6": 1.53, "C6–C7": 1.55, "C6–C11": 1.54, "Mo1–N15": 1.98, "C6–N15": 1.51, "C16–C20": 1.54, "C20–C21": 1.55, "C20–C25": 1.54, "Mo1–N29": 1.99, "C20–N29": 1.51, "Mo1–N34": 2.27, "C30–N34": 1.47, "N34–C35": 1.47, "Mo1–N43": 2.14, "C39–N43": 1.33, "N43–C44": 1.47}, "bader_charge_e": -1.72, "bader_charges_e": {"Mo1": 1.46, "C2": 0.02, "C6": 0.33, "C7": 0.02, "C11": 0.02, "N15": -1.43, "C16": 0.01, "C20": 0.33, "C21": 0.01, "C25": 0.02, "N29": -1.45, "C30": 0.3, "N34": -1.36, "C35": 0.31, "C39": 0.49, "N43": -1.16, "C44": 0.31}, "work_function_eV": {"the_layer_alone": 5.84, "with_it": 4.31}, "wavenumbers_cm-1": "658i 71 85 89 96 119 123 126 141 147 173 183 193 197 209 214 219 226 228 247 255 269 272 287 296 298 301 303 322 336 356 360 366 382 391 393 400 413 428 434 485 503 512 530 531 548 555 599 610 662 773 783 887 894 898 901 902 924 926 929 934 940 964 1006 1009 1011 1012 1024 1074 1074 1086 1129 1130 1138 1140 1144 1176 1182 1202 1204 1214 1215 1272 1340 1343 1345 1347 1373 1376 1383 1385 1390 1406 1410 1412 1417 1421 1425 1429 1432 1434 1434 1440 1442 1445 1454 1456 1459 1466 1469 1481 1494 2878 2923 2930 2948 2949 2951 2953 2959 2962 2971 2987 3006 3007 3009 3011 3016 3019 3032 3035 3040 3045 3056 3070 3081 3088 3092 3102 3107 3196", "to_the_nearest_spectators_Å": ["H40–Cl(l) 2.39", "H22–Cl(l) 2.51", "H14–Cl(l) 2.61"], "structure_Å": "Mo1 0.00 0.00 1.44; C2 -0.94 -1.77 4.32; H3 -1.31 -2.32 5.20; H4 -1.24 -0.72 4.43; H5 0.15 -1.84 4.32; C6 -1.55 -2.38 3.05; C7 -3.09 -2.34 3.20; H8 -3.45 -1.42 3.68; H9 -3.60 -2.48 2.24; H10 -3.40 -3.18 3.84; C11 -1.16 -3.86 2.92; H12 -1.56 -4.28 1.98; H13 -1.61 -4.43 3.74; H14 -0.09 -4.02 2.95; N15 -1.05 -1.62 1.85; C16 1.16 3.83 3.09; H17 1.74 4.28 2.27; H18 0.11 4.09 2.97; H19 1.51 4.29 4.03; C20 1.41 2.31 3.16; C21 2.90 2.12 3.54; H22 3.59 2.42 2.74; H23 3.12 1.09 3.85; H24 3.10 2.77 4.40; C25 0.61 1.65 4.29; H26 0.86 2.14 5.25; H27 -0.48 1.74 4.16; H28 0.87 0.59 4.38; N29 1.01 1.67 1.85; C30 -3.11 0.59 2.28; H31 -3.99 1.25 2.11; H32 -2.97 0.51 3.37; H33 -3.32 -0.39 1.85; N34 -1.91 1.20 1.67; C35 -1.87 2.58 2.16; H36 -2.80 3.10 1.84; H37 -1.83 2.62 3.25; H38 -1.01 3.09 1.74; C39 2.99 -0.35 1.81; H40 3.91 -0.83 2.17; H41 2.98 0.73 1.83; H42 3.40 -0.24 0.33; N43 1.83 -0.98 1.94; C44 1.96 -2.36 2.42; H45 1.11 -2.95 2.08; H46 1.98 -2.37 3.53; H47 2.88 -2.83 2.06; Mo(s) 0.08 -0.02 -1.08; Si(s) -1.99 1.15 -0.20; Si(s) 1.37 1.98 0.13; Si(s) -1.30 -2.13 0.13; Si(s) 4.19 0.89 -0.61; Cl(l) 5.59 -2.53 2.10; Cl(l) 4.13 4.11 0.96; Cl(l) 1.80 -5.59 2.06"}}, "notes": ["Mo((CH3)3CN)2(N(CH3)2)2* is bound differently on the clean face (Mo to 1 Mo and 2 Si; N to 1 Si (×2)), so the two faces' values are of unlike states.", "In RPBE the reactant lies above the free molecule at this structure, so barriers and rates from that state mean little there."], "doubts": ["The barrier to getting through the layer from the gas has no estimate here, and may be what limits this step.", "Some of these results are doubtful; see the notes after them."], "notes_on_the_results": {"doubts": ["Mo((CH3)3CN)2(N(CH3)2)2*, with the layer, moves an atom of the slab by about 0.93 Å, so it doesn't simply lie on the face as that was cut.", "The top, with the layer, moves an atom of the slab by about 1.78 Å, so it doesn't simply lie on the face as that was cut.", "The clean face's top moves an atom of the slab by 0.81 Å, so it doesn't simply lie on the face as that was cut."]}, "run_times": ["a search for a fragment's layers with the learned potential PET-MAD (136 atoms): 4,446 s on 16 vCPUs (AMD EPYC).", "anneals by molecular dynamics, and relaxations with a learned potential, and not DFT (120 atoms): 93 s on one shared H100.", "relaxations with a learned potential, and not DFT (120 atoms): 1 s on one shared H100.", "rev-vdW-DF2 relaxation of a slab in our DFT code, 5 runs (120 atoms): 126 to 366 s each on 16 vCPUs (Intel Xeon).", "rev-vdW-DF2 single point on a slab in our DFT code, with a search for lower electronic states, 4 runs (120 to 167 atoms): 126 to 268 s each on 16 vCPUs (AMD EPYC, Intel Xeon).", "a search for a fragment's poses with the learned potential PET-MAD (159 atoms): 3,012 s on 16 vCPUs (AMD EPYC).", "a search for a step's saddles with the learned potential PET-MAD, 3 runs (159 to 167 atoms): 1,224 to 2,610 s each on 16 vCPUs (AMD EPYC, Intel Xeon).", "a search for a fragment's poses among spectators with the learned potential PET-MAD (167 atoms): 3,442 s on 16 vCPUs (Intel Xeon).", "rev-vdW-DF2 search for a saddle and its ends in our DFT code, with the learned potential PET-MAD choosing the steps, 3 runs (167 atoms): 1,664 to 2,310 s each on 16 vCPUs (AMD EPYC, Intel Xeon).", "r²SCAN+rVV10 single point on a slab in our DFT code, with a search for lower electronic states, 2 runs (120 to 167 atoms): 118 to 135 s each on 16 vCPUs (AMD EPYC).", "optB88-vdW single point on a slab in our DFT code, with a search for lower electronic states, 2 runs (120 to 167 atoms): 56 to 60 s each on 16 vCPUs (AMD EPYC, Intel Xeon).", "RPBE single point on a slab in our DFT code, with a search for lower electronic states, 2 runs (120 to 167 atoms): 32 to 100 s each on 16 vCPUs (AMD EPYC, Intel Xeon).", "rev-vdW-DF2 force constants of an adsorbate by finite differences in our DFT code, 8 runs (167 atoms): 770 to 3,467 s each on 16 vCPUs (AMD EPYC, Intel Xeon)."]}